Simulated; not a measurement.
{"formula": "Mn4FeO8", "space_group": "C2/m", "property": "band gap and magnetic moments under pressure", "method": {"name": "r²SCAN+U (U = 1.7 eV on Mn and 2.5 eV on Fe), from cells of slightly less and more volume with the shape and atoms relaxed, at 0 K", "program": "dft", "known_error": "In our tests of r²SCAN on nine mostly stiff crystals without moments, the gap's dE/d ln V was on average 1.0 eV from the measured one and its dE/dP 7 meV per GPa, though a soft crystal's error per GPa can be many times that, and those tests say nothing of a magnet's slopes."}, "notes": ["The remaining notes are on the crystal's structure and ground state.", "In our tests on oxides, the gap in r²SCAN with a U missed measured ones by 0.5 eV on average, and was about as often too wide as too narrow.", "r²SCAN+U can choose the wrong magnetic order, or give one to a crystal that really has none."], "values": {"gap_slope_with_pressure_meV_per_GPa": -74.5, "gap_slope_with_log_volume_eV": 6.14, "least_direct_gap_slope_with_log_volume_eV": 5.79, "log_moment_slope_with_log_volume": 0.15, "hydrostatic_bulk_modulus_GPa": 82.4}, "structure": {"cell": {"a": 10.406, "b": 5.741, "c": 6.092, "beta": 123.7}, "sites": [["Mn", "2a", 0, 0, 0], ["Mn", "2d", 0, 0.5, 0.5], ["Mn", "4e", 0.25, 0.25, 0], ["Fe", "2b", 0, 0.5, 0], ["O", "4i", 0.2588, 0, 0.2154], ["O", "4i", 0.2644, 0, 0.809], ["O", "8j", 0.0288, 0.2463, 0.8051]], "relaxed_in": "r²SCAN+U (U = 1.7 eV on Mn and 2.5 eV on Fe)", "starting_structure": "a calculated one from the Materials Project"}, "ground_state": {"method": "r²SCAN+U", "program": "dft", "energy_above_hull_meV_per_atom": 92, "band_gap_eV": 0.34, "magnetic_order": "ferrimagnetic"}, "notes_on_the_results": {"notes": ["With 1% less and more volume (steps of 0.01 in ln V), and the shape and atoms relaxed, in the same magnetic order, the pressure changes by +0.84 and −0.80 GPa, which is a bulk modulus of 82.4 GPa. Each 1% of volume changes a by 0.18%, b by 0.13% and c by 0.67%, and the angles too.", "The r²SCAN+U gap changes by −61 meV when squeezed and by +62 meV when stretched, so dE/d ln V is 6.14 eV and dE/dP is −74.5 meV per GPa.", "The least direct gap changes by −57 meV when squeezed and by +59 meV when stretched, so its dE/d ln V is 5.79 eV and its dE/dP is −70.3 meV per GPa.", "The integral of the spin density's size, which is 1.56 μB per atom, changes by −0.15% when squeezed and by +0.15% when stretched, so d ln m/d ln V is 0.15. The net moment doesn't change."]}, "run_times": {"this_property": ["r²SCAN+U relaxation in a fixed cell, 7 runs (13 atoms, 288 k-points, spin-polarised): from 17 s (2 steps) to 40 s (5 steps) on 16 vCPUs (AMD EPYC), summing to 3.5 min.", "r²SCAN+U single point with band energies, 3 runs (13 atoms, 288 k-points, spin-polarised): from 14 s (bands at 76 k-points) to 21 s (bands at 77 k-points) on 16 vCPUs (AMD EPYC), summing to 53 s.", "Together these used 69 vCPU-minutes."]}}